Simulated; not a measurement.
{"formula": "Ca3FeN3", "space_group": "P6_3/m", "property": "electric field gradients and quadrupole couplings", "method": {"name": "r²SCAN", "program": "dft", "known_error": "In our tests on 74 crystals, none a known magnet or with a U, 83 quadrupole couplings lay typically 10% from the measured ones, but small ones can be far off, and in four salts with nearly degenerate d orbitals Fe's Mössbauer splittings were mostly 1.6 to 3 times too large."}, "notes": ["The gradients are for atoms at rest. Vzz is the tensor's principal value of largest size. A coupling is the size of eQVzz/h, for the isotope's tabulated quadrupole moment Q (Stone, IAEA, INDC(NDS)-0833, 2021).", "The gradients are those of the magnetic state, whose order, uneven filling of the orbitals or slight distortion can give a site a gradient or an asymmetry that the structure's symmetry forbids. Where it makes a site's atoms differ, the largest is given. An NQR line leaves out the hyperfine field of that order, which would split it.", "The remaining notes are on the crystal's structure and ground state.", "r²SCAN can give a metal moments that are too large, or that the real one lacks, and can choose the wrong order."], "caution": "Some of these results are doubtful; see the notes after them.", "structure": {"cell": {"a": 7.166, "c": 4.963}, "sites": [["Ca", "6h", 0.3597, 0.0844, 0.25], ["Fe", "2c", "1/3", "2/3", 0.25], ["N", "6h", 0.1045, 0.6969, 0.25]], "relaxed_in": "r²SCAN", "starting_structure": "a calculated one from the Materials Project"}, "values": {"sites": {"Ca": {"Vzz_1e21_V_per_m2": 4.34, "asymmetry": 0.14, "isotope": "43Ca", "quadrupole_coupling_size_MHz": 4.28, "highest_NQR_line_MHz": 0.915}, "Fe": {"Vzz_1e21_V_per_m2": 1.69, "asymmetry": 0.0}, "N": {"Vzz_1e21_V_per_m2": 1.11, "asymmetry": 0.85, "Vzz_axis": "at right angles to c", "isotope": "14N", "quadrupole_coupling_size_MHz": 0.548, "highest_NQR_line_MHz": 0.526}}}, "ground_state": {"method": "r²SCAN", "program": "dft", "energy_above_hull_meV_per_atom": 0, "magnetic_order": "antiferromagnetic"}, "notes_on_the_results": {"notes": ["By Löwdin's projections, N's p orbital along the axis of Vzz holds 1.38 electrons, and the two across it 1.44 each on average. These counts move charge from anions to cations, so they compare only between sites with like neighbours, and to about 0.03 electron. In our tests an imbalance of under 0.2 electron followed the gradient poorly.", "At Ca and Fe, a coarser mesh of k-points may change the gradient by up to a quarter, or by 0.04 × 10²¹ V/m² where it is small.", "Where the asymmetry is near 1, Vzz's sign and axis say little.", "The remaining notes are on the crystal's structure and ground state.", "The Fe ions lie on a symmetry axis and, by a rough count from the net moment, may have their d level partly filled. Uniform strains that split it led to no clearly lower state, but no run started from a Jahn–Teller distortion that alternates from ion to ion. So r²SCAN could have missed a gap that needs such a distortion, or an order of the orbitals or charges.", "The ground state's bands, in r²SCAN, touch or overlap only slightly, and that functional can close a real gap."]}, "run_times": {"this_property": ["r²SCAN single point with electric field gradients, 2 runs (14 atoms, spin-polarised): 34 s (490 k-points) and 59 s (975 k-points) on 16 vCPUs (AMD EPYC).", "r²SCAN single point (14 atoms, 490 k-points, spin-polarised): 36 s on 16 vCPUs (AMD EPYC).", "Together these used 34 vCPU-minutes."]}}